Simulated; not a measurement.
{"formula": "FePtO4", "space_group": "Cmmm", "property": "magnetic ground state among collinear orders", "method": {"name": "r²SCAN+U (U = 2.5 eV on Fe)", "program": "dft", "known_error": "On oxides and halides with a U in our tests, it told rightly whether a magnet has a net moment or is an antiferromagnet in 158 of 184, missed measured ordered moments by 0.3 μB on average, and gave an order to 10 of 11 that really have none. Its competing phases and elements may have used any of our builds. Put on one zero, their energies agreed within 0.13 meV per atom in nine of ten, but about one magnetic run in fifty ended in another state."}, "notes": ["The moments are spins alone, and a site's is that within a sphere whose radius is about 0.4 of its atom's shortest bond.", "A label such as O1 counts that element's sites, in the structure's order.", "The values with spin–orbit coupling rest on a further run, with no atom moved and the spins started along c. All the others leave it out."], "caution": "Some of these results are doubtful; see the notes after them.", "values": {"magnetic_order": "antiferromagnetic", "kind_of_order_is_decided_in_this_method": true, "net_moment_μB_per_formula_unit": 0.0, "site_moments_μB": {"Fe": [3.86, -3.86], "Pt": [0.15, -0.15], "O1": [0.13, -0.13], "O2": [0.16, -0.16]}, "with_spin_orbit": {"sizes_of_spin_moments_μB": {"Fe": 3.87, "O": 0.15}}, "without_it_on_the_same_k_points": {"sizes_of_spin_moments_μB": {"Fe": 3.86, "O": 0.15}}, "list_of_orders": [{"order": "the ground state's order (spins opposed in none of the Fe–Fe pairs at 3.06 Å and all at 4.58 Å)", "energy_meV_per_magnetic_atom": -16.5}, {"order": "spins opposed in none of the Fe–Fe pairs at 3.06 Å and half at 4.58 Å", "energy_meV_per_magnetic_atom": -8.2}, {"order": "parallel spins", "energy_meV_per_magnetic_atom": 0}, {"order": "spins opposed in half of the Fe–Fe pairs at 3.06 Å and all at 4.58 Å", "energy_meV_per_magnetic_atom": 3.4}, {"order": "spins opposed in all of the Fe–Fe pairs at 3.06 Å and none at 4.58 Å", "energy_meV_per_magnetic_atom": 33}]}, "structure": {"cell": {"a": 6.368, "b": 6.589, "c": 3.065}, "sites": [["Fe", "2a", 0, 0, 0], ["Pt", "2c", 0.5, 0, 0.5], ["O", "4h", 0.1928, 0, 0.5], ["O", "4i", 0, 0.3096, 0]], "relaxed_in": "r²SCAN+U (U = 2.5 eV on Fe)", "starting_structure": "a calculated one, made by putting other elements into a structure from the Materials Project or the Crystallography Open Database and relaxing it with the learned potential PET-OMat"}, "ground_state": {"method": "r²SCAN+U", "program": "dft", "energy_above_hull_meV_per_atom": 21}, "notes_on_the_results": {"notes": ["By their coarse meshes of k-points, the list's energies can be several meV off.", "Spins are parallel out to 3.06 Å, and opposed in all of the Fe–Fe pairs at 4.58 Å and in all at 5.51 Å. The spins form alternating (010) layers, 3.3 Å apart.", "This is the lowest state found from 11 collinear starts. The list's distances and energies, per Fe, are from rougher runs with fewer k-points, on the structure relaxed from parallel spins. With the full k-points, and relaxed only where that promised a gain, this state lies 14.9 meV per Fe below parallel spins. Relaxing this order promised next to no gain, so its structure is the one to which the parallel start relaxed. The list leaves out further states, from +14.0 up.", "The electrons with a U may settle in several states, and this is the lowest that a search found in this cell.", "The crystal comes out as a metal with its U, which suits insulators: a U favours moments, and an order of charges or orbitals that would open a gap can be missed."]}}